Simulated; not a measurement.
{"formula": "Zr4MnFe3", "space_group": "P4/mmm", "property": "magnetocrystalline anisotropy and orbital moments", "method": {"name": "r²SCAN with spin–orbit coupling, in the projected form, by second variation, summed by tetrahedra", "program": "dft", "known_error": "On 20 ferromagnetic metals in our tests, given their measured structures and orders, it had the measured easy direction for 16 and the anisotropy constant within a factor of two for 10, but another order can reverse its sign. r²SCAN has no unique form for spins that can tilt. On 60 random magnets with small cells, in the DFT code but with smearing, older PAW data and coarser k-meshes, the spin–orbit part in its multicollinear form, which we trust less, differed from the projected form's by a median of 21%, and had the other sign for 6. In the projected form, second variation came within 10% of self-consistent runs for 56 of the 58 of those that had both."}, "notes": ["The anisotropy field is 2K/M, the magnetic hardness is √(K/μ₀M²), and the bound on the energy product is for a coercivity as large as that field.", "The anisotropy is for 0 K, and includes the dipolar energy. We haven't tested the orbital moments against measurements.", "An element's sites are numbered as they come in the structure.", "The remaining notes are on the crystal's structure and ground state.", "r²SCAN puts the magnetic metals Cr, Fe and Co too low in energy beside many of their compounds, so one that has been made can seem unstable, most of all where that element is among its competing phases.", "r²SCAN can give a metal moments that are too large, or that the real one lacks, and can choose the wrong order."], "values": {"anisotropy_constant_MJ_per_m3": 0.94, "anisotropy_energy_meV_per_magnetic_atom": 0.2, "easy_axis": "c", "direction_is_clear_of_the_k_point_error": true, "anisotropy_field_T": 5.3, "magnetic_hardness_parameter": 2.45, "bound_on_the_energy_product_kJ_per_m3": 39, "spin_magnetisation_T": 0.44, "orbital_moments_μB": {"spins along c": {"Zr1": -0.027, "Zr2": -0.024, "Mn": -0.017, "Fe1": 0.059, "Fe2": 0.048}, "spins along a": {"Zr1": -0.024, "Zr2": -0.022, "Mn": -0.005, "Fe1": 0.053, "Fe2": 0.045}}}, "structure": {"cell": {"a": 3.231, "c": 13.125}, "sites": [["Zr", "2g", 0, 0, 0.1371], ["Zr", "2g", 0, 0, 0.3785], ["Mn", "1c", 0.5, 0.5, 0], ["Fe", "1d", 0.5, 0.5, 0.5], ["Fe", "2h", 0.5, 0.5, 0.2527]], "relaxed_in": "r²SCAN", "starting_structure": "a guess, made by putting other elements into a known structure and scaling its cell"}, "ground_state": {"method": "r²SCAN", "program": "dft", "energy_above_hull_meV_per_atom": 120, "magnetic_order": "ferrimagnetic"}, "notes_on_the_results": {"notes": ["Spin–orbit coupling is added to the collinear state by second variation. In r²SCAN the spin moments within atomic spheres are Zr1 −0.53, Zr2 −0.54, Mn 3.60, Fe1 1.96, Fe2 1.89 μB. The magnetic atoms are taken to be those of Mn, Fe1 and Fe2.", "The easy axis is c. Spins at right angles to it, along a, cost 0.201 meV per magnetic atom more, so K = 0.94 MJ/m³, to within about 0.05 from the k-points and how they are summed.", "In meV per magnetic atom, the energy along a less that along c is made of +0.207 from spin–orbit coupling in second variation with smearing, +0.005 from removing the smearing and −0.011 from the dipolar fields between the atoms (without a sample's shape). Half the change in each element's spin–orbit energy is Zr +0.165, Mn −0.010, Fe +0.045. That splits what two elements cause together equally between them, and would add up to the first part if second order were exact.", "Orbital moments are means over a site's atoms, projected on orthogonalised (Löwdin) atomic orbitals, in second variation, and positive where parallel to the atom's spin.", "The dipolar part is summed over the spin density of the run without spin–orbit coupling. It leaves out each atom's field on itself, taking an atom to be all the points that lie nearest to it.", "In its projected form, r²SCAN sees the spin density only along the direction that is being tested, so a tilt of the spins away from that direction has no exchange field.", "The finest k-mesh has 2,304 points. The directions' energies are summed on it by tetrahedra, which have no smearing but converge more slowly with the k-mesh. The density, the spin and orbital moments and the elements' shares have a Gaussian smearing of 0.1 eV. The PAW data and the cutoff, of 561 eV, are the defaults of the DFT code."]}, "run_times": {"this_property": ["r²SCAN single point (8 atoms, 288 k-points, spin-polarised): 32 s on 4 vCPUs (Intel Xeon).", "NumPy and SciPy, dipolar sum over the spin density: 6 s on 4 vCPUs (Intel Xeon).", "r²SCAN single point with force-theorem magnetic anisotropy, continued from the converged state (8 atoms, 288 k-points, 2,304-point k-mesh for the non-self-consistent bands, spin-polarised): 4.0 min on 4 vCPUs (Intel Xeon).", "Together these used 19 vCPU-minutes."]}}